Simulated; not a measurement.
{"material": "amorphous Y₀.₉Ge₀.₁O₁.₅₅ on 4H-SiC", "family": "amorphous insulators on GaN and silicon carbide", "design": {"channel": "4H-SiC", "host": "Y", "guest": "Ge", "share": 0.1, "nitrogen": 0}, "what": "one periodic stack of amorphous Y₀.₉Ge₀.₁O₁.₅₅ and 4H-SiC(0001), with two interfaces", "formula": "Y34C120Ge4H24O71Si120", "method": "Quenched from the melt with the learned potential PET-MAD, and partly relaxed in r²SCAN with the channel's inner planes held. The barriers use this stack's line-up, HSE06 edges for the channel, and dielectric-dependent PBE0 edges for the vibrating glass. The channel is two mirrored halves, whose backs are capped with hydrogen and face each other across a gap.", "check_against_measurements": {"summary": "Barriers for holes were compared with 18 photoemission values from three groups, mostly of simple oxides on GaN. A change of insulator within one group's values was 0.63 eV off, against 1.03 eV for predicting no change, but among the metal oxides alone it was hardly better than predicting no change. Barriers for electrons failed the same check (1.6 eV off, no better than no change), and oxynitrides, the interface's own dipole and the other properties are unchecked.", "properties": {"barrier for holes": {"bar": "missed, with an error in a change of 0.63 eV, where 0.5 was allowed and predicting no change gives 1.03", "least_change_taken_as_resolved": "0.65 eV"}}, "failed": {"barrier for electrons": "an error in a change of 1.63 eV, against a bar of 0.50 and 1.60 for predicting no change"}}, "known_limit": "Against 12 measured cases on GaN and SiC, ten of this method's conduction edges were within about 0.8 eV, as often high as low. MgO's was about 3 eV too low, and that of an oxide of Al and Ti 1.5 eV too high. So a change in the barrier for electrons between insulators was no better than predicting none.", "caveats": ["By our own rule, a cell is partly crystallised if its cations' strongest Bragg peak is over half a perfect crystal's. Glassy ones have 0.15 to 0.4 of it, and some lie between.", "The hybrid's gaps of these glasses can miss those of real films by about 2 eV either way. Silica's is 9.9 eV against a measured 8.9 (Afanas'ev and Stesmans, 2000), and MgO's barriers on GaN are 2.3 eV for holes and 0.1 for electrons, against a measured 1.2 and 2.8 (Supardan and colleagues, 2019)."], "quench_ps": 13.8, "partly_crystallised": false, "strongest_bragg_peak_of_the_cations": 0.372, "barriers_ev": {"electrons": 0.477, "holes": 2.054}, "r2scan_gap_at_one_k_point_ev": 1.46, "largest_force_left_ev_angstrom": 0.112, "structure_from_learned_potential": {"lattice_angstrom": [[9.228, 5.328, 0.0], [-9.228, 5.328, 0.0], [0.0, 0.0, 45.309]], "sites_fractional": [["Si", 0.0059, 0.5001, 0.6056], ["Si", 0.1621, 0.8319, 0.6057], ["Si", 0.998, 0.9979, 0.606], ["Si", 0.1682, 0.3306, 0.6049], ["Si", 0.3346, 0.6663, 0.6063], ["Si", 0.3335, 0.1662, 0.602], ["Si", 0.4982, 0.4976, 0.6053], ["Si", 0.6698, 0.8388, 0.6054], ["Si", 0.504, 0.0052, 0.6056], ["Si", 0.6689, 0.334, 0.6035], ["Si", 0.834, 0.6624, 0.6066], ["Si", 0.8374, 0.1726, 0.6052], ["C", 0.1696, 0.6687, 0.5917], ["C", 0.333, 0.9976, 0.5914], ["C", 0.1656, 0.1635, 0.5907], ["C", 0.3337, 0.5007, 0.591], ["C", 0.5001, 0.8349, 0.5918], ["C", 0.5011, 0.3338, 0.5902], ["C", 0.6678, 0.6672, 0.5923], ["C", 0.8354, 0.0034, 0.5912], ["C", 0.6682, 0.1677, 0.5903], ["C", 0.8374, 0.4999, 0.591], ["C", 0.9976, 0.8314, 0.5912], ["C", 0.0039, 0.3349, 0.5905], ["Si", 0.1672, 0.6669, 0.5498], ["Si", 0.3331, 0.9993, 0.5494], ["Si", 0.1661, 0.1658, 0.5492], ["Si", 0.3333, 0.5007, 0.5496], ["Si", 0.4998, 0.8334, 0.5499], ["Si", 0.4999, 0.3334, 0.5488], ["Si", 0.6671, 0.667, 0.5502], ["Si", 0.8337, 0.0005, 0.5497], ["Si", 0.6671, 0.1665, 0.5492], ["Si", 0.8345, 0.5004, 0.5496], ["Si", 0.999, 0.8326, 0.5498], ["Si", 0.0005, 0.3337, 0.5494], ["C", 0.1667, 0.5, 0.5355], ["C", 0.3333, 0.8333, 0.5355], ["C", 0.1667, 1.0, 0.5355], ["C", 0.3333, 0.3333, 0.5355], ["C", 0.5, 0.6667, 0.5355], ["C", 0.5, 0.1667, 0.5355], ["C", 0.6667, 0.5, 0.5355], ["C", 0.8333, 0.8333, 0.5355], ["C", 0.6667, 1.0, 0.5355], ["C", 0.8333, 0.3333, 0.5355], ["C", 0.0, 0.6667, 0.5355], ["C", 0.0, 0.1667, 0.5355], ["Si", 0.1667, 0.5, 0.4937], ["Si", 0.3333, 0.8333, 0.4937], ["Si", 0.1667, 1.0, 0.4937], ["Si", 0.3333, 0.3333, 0.4937], ["Si", 0.5, 0.6667, 0.4937], ["Si", 0.5, 0.1667, 0.4937], ["Si", 0.6667, 0.5, 0.4937], ["Si", 0.8333, 0.8333, 0.4937], ["Si", 0.6667, 1.0, 0.4937], ["Si", 0.8333, 0.3333, 0.4937], ["Si", 0.0, 0.6667, 0.4937], ["Si", 0.0, 0.1667, 0.4937], ["C", 0.1667, 0.6667, 0.4798], ["C", 0.3333, 0.0, 0.4798], ["C", 0.1667, 0.1667, 0.4798], ["C", 0.3333, 0.5, 0.4798], ["C", 0.5, 0.8333, 0.4798], ["C", 0.5, 0.3333, 0.4798], ["C", 0.6667, 0.6667, 0.4798], ["C", 0.8333, 0.0, 0.4798], ["C", 0.6667, 0.1667, 0.4798], ["C", 0.8333, 0.5, 0.4798], ["C", 0.0, 0.8333, 0.4798], ["C", 0.0, 0.3333, 0.4798], ["Si", 0.1667, 0.6667, 0.4381], ["Si", 0.3333, 0.0, 0.4381], ["Si", 0.1667, 0.1667, 0.4381], ["Si", 0.3333, 0.5, 0.4381], ["Si", 0.5, 0.8333, 0.4381], ["Si", 0.5, 0.3333, 0.4381], ["Si", 0.6667, 0.6667, 0.4381], ["Si", 0.8333, 0.0, 0.4381], ["Si", 0.6667, 0.1667, 0.4381], ["Si", 0.8333, 0.5, 0.4381], ["Si", 0.0, 0.8333, 0.4381], ["Si", 0.0, 0.3333, 0.4381], ["C", 1.0, 0.5, 0.4243], ["C", 0.1667, 0.8333, 0.4243], ["C", 0.0, 0.0, 0.4243], ["C", 0.1667, 0.3333, 0.4243], ["C", 0.3333, 0.6667, 0.4243], ["C", 0.3333, 0.1667, 0.4243], ["C", 0.5, 0.5, 0.4243], ["C", 0.6667, 0.8333, 0.4243], ["C", 0.5, 1.0, 0.4243], ["C", 0.6667, 0.3333, 0.4243], ["C", 0.8333, 0.6667, 0.4243], ["C", 0.8333, 0.1667, 0.4243], ["Si", 1.0, 0.5, 0.3825], ["Si", 0.1667, 0.8333, 0.3825], ["Si", 0.0, 0.0, 0.3825], ["Si", 0.1667, 0.3333, 0.3825], ["Si", 0.3333, 0.6667, 0.3825], ["Si", 0.3333, 0.1667, 0.3825], ["Si", 0.5, 0.5, 0.3825], ["Si", 0.6667, 0.8333, 0.3825], ["Si", 0.5, 1.0, 0.3825], ["Si", 0.6667, 0.3333, 0.3825], ["Si", 0.8333, 0.6667, 0.3825], ["Si", 0.8333, 0.1667, 0.3825], ["C", 0.1667, 0.6667, 0.3686], ["C", 0.3333, 0.0, 0.3686], ["C", 0.1667, 0.1667, 0.3686], ["C", 0.3333, 0.5, 0.3686], ["C", 0.5, 0.8333, 0.3686], ["C", 0.5, 0.3333, 0.3686], ["C", 0.6667, 0.6667, 0.3686], ["C", 0.8333, 0.0, 0.3686], ["C", 0.6667, 0.1667, 0.3686], ["C", 0.8333, 0.5, 0.3686], ["C", 0.0, 0.8333, 0.3686], ["C", 0.0, 0.3333, 0.3686], ["H", 0.1667, 0.6667, 0.345], ["H", 0.3333, 0.0, 0.345], ["H", 0.1667, 0.1667, 0.345], ["H", 0.3333, 0.5, 0.345], ["H", 0.5, 0.8333, 0.345], ["H", 0.5, 0.3333, 0.345], ["H", 0.6667, 0.6667, 0.345], ["H", 0.8333, 0.0, 0.345], ["H", 0.6667, 0.1667, 0.345], ["H", 0.8333, 0.5, 0.345], ["H", 0.0, 0.8333, 0.345], ["H", 0.0, 0.3333, 0.345], ["Si", 0.006, 0.5052, 0.9993], ["Si", 0.1675, 0.8406, 0.9998], ["Si", 0.9964, 0.9951, 0.999], ["Si", 0.1585, 0.3271, 0.9985], ["Si", 0.332, 0.6696, 0.0014], ["Si", 0.3369, 0.1738, 0.9988], ["Si", 0.4955, 0.5003, 0.999], ["Si", 0.6674, 0.8341, 0.0006], ["Si", 0.501, 0.0017, 0.0011], ["Si", 0.6676, 0.338, 0.0003], ["Si", 0.834, 0.6672, 0.9989], ["Si", 0.8328, 0.1671, 0.9991], ["C", 0.1675, 0.6716, 0.0137], ["C", 0.3361, 0.0053, 0.0134], ["C", 0.1651, 0.1647, 0.0128], ["C", 0.328, 0.4985, 0.0127], ["C", 0.5008, 0.8346, 0.0144], ["C", 0.501, 0.3379, 0.014], ["C", 0.6658, 0.6663, 0.0129], ["C", 0.8328, 0.001, 0.0136], ["C", 0.6668, 0.1688, 0.0133], ["C", 0.8371, 0.5028, 0.0132], ["C", 0.9982, 0.8321, 0.014], ["C", 0.9981, 0.3347, 0.0132], ["Si", 0.1663, 0.6673, 0.0556], ["Si", 0.3338, 0.0013, 0.0554], ["Si", 0.1664, 0.1662, 0.0549], ["Si", 0.3321, 0.4991, 0.0552], ["Si", 0.5002, 0.8336, 0.0561], ["Si", 0.5, 0.3342, 0.0555], ["Si", 0.6667, 0.6664, 0.0552], ["Si", 0.8335, 0.0003, 0.0554], ["Si", 0.6668, 0.1671, 0.0554], ["Si", 0.8344, 0.5008, 0.0553], ["Si", 0.9995, 0.833, 0.0555], ["Si", 0.9997, 0.3335, 0.0552], ["C", 0.1667, 0.5, 0.0693], ["C", 0.3333, 0.8333, 0.0693], ["C", 0.1667, 1.0, 0.0693], ["C", 0.3333, 0.3333, 0.0693], ["C", 0.5, 0.6667, 0.0693], ["C", 0.5, 0.1667, 0.0693], ["C", 0.6667, 0.5, 0.0693], ["C", 0.8333, 0.8333, 0.0693], ["C", 0.6667, 1.0, 0.0693], ["C", 0.8333, 0.3333, 0.0693], ["C", 0.0, 0.6667, 0.0693], ["C", 0.0, 0.1667, 0.0693], ["Si", 0.1667, 0.5, 0.1111], ["Si", 0.3333, 0.8333, 0.1111], ["Si", 0.1667, 1.0, 0.1111], ["Si", 0.3333, 0.3333, 0.1111], ["Si", 0.5, 0.6667, 0.1111], ["Si", 0.5, 0.1667, 0.1111], ["Si", 0.6667, 0.5, 0.1111], ["Si", 0.8333, 0.8333, 0.1111], ["Si", 0.6667, 1.0, 0.1111], ["Si", 0.8333, 0.3333, 0.1111], ["Si", 0.0, 0.6667, 0.1111], ["Si", 0.0, 0.1667, 0.1111], ["C", 0.1667, 0.6667, 0.1251], ["C", 0.3333, 0.0, 0.1251], ["C", 0.1667, 0.1667, 0.1251], ["C", 0.3333, 0.5, 0.1251], ["C", 0.5, 0.8333, 0.1251], ["C", 0.5, 0.3333, 0.1251], ["C", 0.6667, 0.6667, 0.1251], ["C", 0.8333, 0.0, 0.1251], ["C", 0.6667, 0.1667, 0.1251], ["C", 0.8333, 0.5, 0.1251], ["C", 0.0, 0.8333, 0.1251], ["C", 0.0, 0.3333, 0.1251], ["Si", 0.1667, 0.6667, 0.1667], ["Si", 0.3333, 0.0, 0.1667], ["Si", 0.1667, 0.1667, 0.1667], ["Si", 0.3333, 0.5, 0.1667], ["Si", 0.5, 0.8333, 0.1667], ["Si", 0.5, 0.3333, 0.1667], ["Si", 0.6667, 0.6667, 0.1667], ["Si", 0.8333, 0.0, 0.1667], ["Si", 0.6667, 0.1667, 0.1667], ["Si", 0.8333, 0.5, 0.1667], ["Si", 0.0, 0.8333, 0.1667], ["Si", 0.0, 0.3333, 0.1667], ["C", 1.0, 0.5, 0.1805], ["C", 0.1667, 0.8333, 0.1805], ["C", 0.0, 0.0, 0.1805], ["C", 0.1667, 0.3333, 0.1805], ["C", 0.3333, 0.6667, 0.1805], ["C", 0.3333, 0.1667, 0.1805], ["C", 0.5, 0.5, 0.1805], ["C", 0.6667, 0.8333, 0.1805], ["C", 0.5, 1.0, 0.1805], ["C", 0.6667, 0.3333, 0.1805], ["C", 0.8333, 0.6667, 0.1805], ["C", 0.8333, 0.1667, 0.1805], ["Si", 1.0, 0.5, 0.2223], ["Si", 0.1667, 0.8333, 0.2223], ["Si", 0.0, 0.0, 0.2223], ["Si", 0.1667, 0.3333, 0.2223], ["Si", 0.3333, 0.6667, 0.2223], ["Si", 0.3333, 0.1667, 0.2223], ["Si", 0.5, 0.5, 0.2223], ["Si", 0.6667, 0.8333, 0.2223], ["Si", 0.5, 1.0, 0.2223], ["Si", 0.6667, 0.3333, 0.2223], ["Si", 0.8333, 0.6667, 0.2223], ["Si", 0.8333, 0.1667, 0.2223], ["C", 0.1667, 0.6667, 0.2362], ["C", 0.3333, 0.0, 0.2362], ["C", 0.1667, 0.1667, 0.2362], ["C", 0.3333, 0.5, 0.2362], ["C", 0.5, 0.8333, 0.2362], ["C", 0.5, 0.3333, 0.2362], ["C", 0.6667, 0.6667, 0.2362], ["C", 0.8333, 0.0, 0.2362], ["C", 0.6667, 0.1667, 0.2362], ["C", 0.8333, 0.5, 0.2362], ["C", 0.0, 0.8333, 0.2362], ["C", 0.0, 0.3333, 0.2362], ["H", 0.1667, 0.6667, 0.2598], ["H", 0.3333, 0.0, 0.2598], ["H", 0.1667, 0.1667, 0.2598], ["H", 0.3333, 0.5, 0.2598], ["H", 0.5, 0.8333, 0.2598], ["H", 0.5, 0.3333, 0.2598], ["H", 0.6667, 0.6667, 0.2598], ["H", 0.8333, 0.0, 0.2598], ["H", 0.6667, 0.1667, 0.2598], ["H", 0.8333, 0.5, 0.2598], ["H", 0.0, 0.8333, 0.2598], ["H", 0.0, 0.3333, 0.2598], ["Y", 0.8568, 0.5912, 0.7677], ["Y", 0.3301, 0.8603, 0.6723], ["O", 0.1955, 0.5423, 0.7622], ["Y", 0.4936, 0.9244, 0.8045], ["O", 0.5005, 0.8418, 0.9106], ["Y", 0.008, 0.3616, 0.7443], ["O", 0.0713, 0.8408, 0.8589], ["O", 0.1705, 0.8583, 0.9643], ["O", 0.6531, 0.8311, 0.9636], ["Y", 0.8403, 0.4307, 0.6728], ["O", 0.1785, 0.7536, 0.9152], ["O", 0.9939, 0.4689, 0.9074], ["Y", 0.9925, 0.8137, 0.9295], ["O", 0.7939, 0.6154, 0.8934], ["O", 0.5464, 0.7715, 0.7779], ["O", 0.8409, 0.6513, 0.6425], ["O", 0.3681, 0.4, 0.7836], ["O", 0.4586, 0.2277, 0.7478], ["O", 0.1703, 0.0543, 0.9187], ["O", 0.8106, 0.1574, 0.8996], ["O", 0.3702, 0.0289, 0.8828], ["Y", 0.5307, 0.6648, 0.6705], ["O", 0.5076, 0.0202, 0.6417], ["O", 0.3378, 0.6908, 0.9645], ["Y", 0.4399, 0.643, 0.8788], ["O", 0.8314, 0.1648, 0.963], ["O", 0.0215, 0.5137, 0.9622], ["O", 0.0199, 0.4995, 0.6416], ["O", 0.5015, 0.9878, 0.9635], ["O", 0.5161, 0.8546, 0.6952], ["Y", 0.6046, 0.0976, 0.8733], ["Y", 0.3438, 0.0238, 0.9326], ["Y", 0.0096, 0.351, 0.8702], ["O", 0.6081, 0.6367, 0.8482], ["Y", 0.8429, 0.8035, 0.8606], ["O", 0.3534, 0.1912, 0.9629], ["Y", 0.295, 0.3425, 0.9294], ["O", 0.1702, 0.3192, 0.64], ["O", 0.0091, 0.1461, 0.762], ["Ge", 0.0173, 0.1075, 0.7233], ["O", 0.0065, 0.0226, 0.8331], ["Ge", 0.703, 0.5931, 0.7121], ["O", 0.2202, 0.7641, 0.7122], ["Ge", 0.1453, 0.5845, 0.9299], ["O", 0.3357, 0.6633, 0.6433], ["O", 0.2127, 0.064, 0.7844], ["Y", 0.1795, 0.0877, 0.8707], ["O", 0.1614, 0.2774, 0.7132], ["Y", 0.9766, 0.8333, 0.6723], ["O", 0.2565, 0.8133, 0.816], ["Y", 0.0732, 0.8617, 0.8072], ["O", 0.953, 0.5629, 0.8075], ["Y", 0.1566, 0.5763, 0.8082], ["O", 0.3663, 0.5544, 0.706], ["O", 0.8372, 0.1868, 0.6405], ["O", 0.4305, 0.9493, 0.7564], ["O", 0.2729, 0.5389, 0.917], ["Y", 0.707, 0.0384, 0.674], ["Y", 0.255, 0.8045, 0.8665], ["Y", 0.137, 0.2137, 0.8057], ["Y", 0.2353, 0.9577, 0.7388], ["O", 0.8121, 0.3613, 0.7588], ["O", 0.6651, 0.3366, 0.6391], ["Ge", 0.5022, 0.8294, 0.9481], ["Y", 0.4358, 0.2299, 0.7995], ["O", 0.4897, 0.4853, 0.6407], ["O", 0.7852, 0.3244, 0.8568], ["O", 0.0588, 0.7783, 0.7628], ["O", 0.8882, 0.9099, 0.9008], ["O", 0.7169, 0.0835, 0.7824], ["Y", 0.9493, 0.0982, 0.9276], ["O", 0.1168, 0.2456, 0.8929], ["O", 0.6573, 0.2121, 0.6929], ["O", 0.8635, 0.5895, 0.7093], ["O", 0.2268, 0.5758, 0.8558], ["O", 0.4807, 0.4651, 0.8985], ["O", 0.6745, 0.3494, 0.9644], ["O", 0.1541, 0.8322, 0.6417], ["Y", 0.3894, 0.388, 0.736], ["O", 0.641, 0.5778, 0.7488], ["Y", 0.479, 0.2377, 0.6691], ["O", 0.3246, 0.0477, 0.6915], ["Y", 0.6369, 0.4339, 0.8653], ["O", 0.019, 0.3334, 0.8179], ["O", 0.9745, 0.9716, 0.9636], ["Y", 0.7897, 0.3088, 0.8098], ["O", 0.8306, 0.6625, 0.9624], ["O", 0.3178, 0.2466, 0.8376], ["O", 0.9854, 0.3953, 0.6996], ["O", 0.8359, 0.0676, 0.7174], ["Y", 0.6493, 0.501, 0.933], ["Y", 0.7786, 0.9317, 0.7685], ["O", 0.0393, 0.9625, 0.7156], ["Y", 0.3735, 0.7294, 0.7364], ["O", 0.1379, 0.3076, 0.9627], ["Y", 0.8041, 0.3087, 0.9317], ["O", 0.9917, 0.9879, 0.6416], ["O", 0.8195, 0.7723, 0.795], ["O", 0.4846, 0.4963, 0.9628], ["O", 0.5002, 0.8672, 0.8523], ["O", 0.649, 0.4335, 0.8093], ["O", 0.6677, 0.8524, 0.6412], ["Y", 0.6167, 0.1603, 0.7405], ["O", 0.5541, 0.1373, 0.8233], ["Y", 0.1719, 0.4496, 0.674], ["Y", 0.5784, 0.5973, 0.8003], ["O", 0.6144, 0.2895, 0.9058], ["O", 0.5532, 0.4411, 0.696], ["O", 0.7409, 0.7535, 0.6945]]}, "structure_after_r2scan": {"lattice_angstrom": [[9.228, 5.328, 0.0], [-9.228, 5.328, 0.0], [0.0, 0.0, 45.309]], "sites_fractional": [["Si", 0.0045, 0.4983, 0.6059], ["Si", 0.1591, 0.8288, 0.6057], ["Si", 0.9947, 0.9943, 0.6064], ["Si", 0.1667, 0.3299, 0.6049], ["Si", 0.3324, 0.6635, 0.6064], ["Si", 0.3307, 0.1648, 0.5961], ["Si", 0.4964, 0.4977, 0.6054], ["Si", 0.6676, 0.8357, 0.6057], ["Si", 0.503, 0.003, 0.6059], ["Si", 0.6677, 0.3313, 0.604], ["Si", 0.8313, 0.6597, 0.6065], ["Si", 0.8352, 0.1708, 0.6057], ["C", 0.1679, 0.6671, 0.5919], ["C", 0.3315, 0.9967, 0.5918], ["C", 0.1623, 0.1614, 0.5907], ["C", 0.3319, 0.4987, 0.591], ["C", 0.4984, 0.833, 0.5922], ["C", 0.4997, 0.3325, 0.5905], ["C", 0.6663, 0.6656, 0.5923], ["C", 0.8335, 0.0016, 0.5917], ["C", 0.6663, 0.1656, 0.5906], ["C", 0.8352, 0.4973, 0.5914], ["C", 0.9958, 0.8297, 0.5914], ["C", 0.0021, 0.3329, 0.5909], ["Si", 0.1665, 0.6661, 0.5499], ["Si", 0.3329, 0.9985, 0.5487], ["Si", 0.1647, 0.1654, 0.5485], ["Si", 0.3329, 0.5007, 0.5496], ["Si", 0.4999, 0.8332, 0.55], ["Si", 0.5004, 0.3339, 0.5483], ["Si", 0.6668, 0.6671, 0.5502], ["Si", 0.8332, 0.0, 0.5499], ["Si", 0.6673, 0.1661, 0.5494], ["Si", 0.8345, 0.4996, 0.5497], ["Si", 0.9982, 0.8318, 0.5498], ["Si", 0.0002, 0.3336, 0.5496], ["C", 0.1667, 0.5, 0.5355], ["C", 0.3333, 0.8333, 0.5355], ["C", 0.1667, 1.0, 0.5355], ["C", 0.3333, 0.3333, 0.5355], ["C", 0.5, 0.6667, 0.5355], ["C", 0.5, 0.1667, 0.5355], ["C", 0.6667, 0.5, 0.5355], ["C", 0.8333, 0.8333, 0.5355], ["C", 0.6667, 1.0, 0.5355], ["C", 0.8333, 0.3333, 0.5355], ["C", 0.0, 0.6667, 0.5355], ["C", 0.0, 0.1667, 0.5355], ["Si", 0.1667, 0.5, 0.4937], ["Si", 0.3333, 0.8333, 0.4937], ["Si", 0.1667, 1.0, 0.4937], ["Si", 0.3333, 0.3333, 0.4937], ["Si", 0.5, 0.6667, 0.4937], ["Si", 0.5, 0.1667, 0.4937], ["Si", 0.6667, 0.5, 0.4937], ["Si", 0.8333, 0.8333, 0.4937], ["Si", 0.6667, 1.0, 0.4937], ["Si", 0.8333, 0.3333, 0.4937], ["Si", 0.0, 0.6667, 0.4937], ["Si", 0.0, 0.1667, 0.4937], ["C", 0.1667, 0.6667, 0.4798], ["C", 0.3333, 0.0, 0.4798], ["C", 0.1667, 0.1667, 0.4798], ["C", 0.3333, 0.5, 0.4798], ["C", 0.5, 0.8333, 0.4798], ["C", 0.5, 0.3333, 0.4798], ["C", 0.6667, 0.6667, 0.4798], ["C", 0.8333, 0.0, 0.4798], ["C", 0.6667, 0.1667, 0.4798], ["C", 0.8333, 0.5, 0.4798], ["C", 0.0, 0.8333, 0.4798], ["C", 0.0, 0.3333, 0.4798], ["Si", 0.1667, 0.6667, 0.4381], ["Si", 0.3333, 0.0, 0.4381], ["Si", 0.1667, 0.1667, 0.4381], ["Si", 0.3333, 0.5, 0.4381], ["Si", 0.5, 0.8333, 0.4381], ["Si", 0.5, 0.3333, 0.4381], ["Si", 0.6667, 0.6667, 0.4381], ["Si", 0.8333, 0.0, 0.4381], ["Si", 0.6667, 0.1667, 0.4381], ["Si", 0.8333, 0.5, 0.4381], ["Si", 0.0, 0.8333, 0.4381], ["Si", 0.0, 0.3333, 0.4381], ["C", 1.0, 0.5, 0.4243], ["C", 0.1667, 0.8333, 0.4243], ["C", 0.0, 0.0, 0.4243], ["C", 0.1667, 0.3333, 0.4243], ["C", 0.3333, 0.6667, 0.4243], ["C", 0.3333, 0.1667, 0.4243], ["C", 0.5, 0.5, 0.4243], ["C", 0.6667, 0.8333, 0.4243], ["C", 0.5, 1.0, 0.4243], ["C", 0.6667, 0.3333, 0.4243], ["C", 0.8333, 0.6667, 0.4243], ["C", 0.8333, 0.1667, 0.4243], ["Si", 1.0, 0.5, 0.3825], ["Si", 0.1667, 0.8333, 0.3825], ["Si", 0.0, 0.0, 0.3825], ["Si", 0.1667, 0.3333, 0.3825], ["Si", 0.3333, 0.6667, 0.3825], ["Si", 0.3333, 0.1667, 0.3825], ["Si", 0.5, 0.5, 0.3825], ["Si", 0.6667, 0.8333, 0.3825], ["Si", 0.5, 1.0, 0.3825], ["Si", 0.6667, 0.3333, 0.3825], ["Si", 0.8333, 0.6667, 0.3825], ["Si", 0.8333, 0.1667, 0.3825], ["C", 0.1667, 0.6667, 0.3686], ["C", 0.3333, 0.0, 0.3686], ["C", 0.1667, 0.1667, 0.3686], ["C", 0.3333, 0.5, 0.3686], ["C", 0.5, 0.8333, 0.3686], ["C", 0.5, 0.3333, 0.3686], ["C", 0.6667, 0.6667, 0.3686], ["C", 0.8333, 0.0, 0.3686], ["C", 0.6667, 0.1667, 0.3686], ["C", 0.8333, 0.5, 0.3686], ["C", 0.0, 0.8333, 0.3686], ["C", 0.0, 0.3333, 0.3686], ["H", 0.1667, 0.6667, 0.345], ["H", 0.3333, 0.0, 0.345], ["H", 0.1667, 0.1667, 0.345], ["H", 0.3333, 0.5, 0.345], ["H", 0.5, 0.8333, 0.345], ["H", 0.5, 0.3333, 0.345], ["H", 0.6667, 0.6667, 0.345], ["H", 0.8333, 0.0, 0.345], ["H", 0.6667, 0.1667, 0.345], ["H", 0.8333, 0.5, 0.345], ["H", 0.0, 0.8333, 0.345], ["H", 0.0, 0.3333, 0.345], ["Si", 0.0054, 0.5036, 0.9996], ["Si", 0.1704, 0.8405, 0.9998], ["Si", 0.9976, 0.9951, 0.9995], ["Si", 0.1591, 0.3267, 0.999], ["Si", 0.3318, 0.6678, 0.0014], ["Si", 0.3376, 0.1729, 0.9992], ["Si", 0.4952, 0.4993, 0.9993], ["Si", 0.6675, 0.8335, 0.0005], ["Si", 0.5012, 0.0006, 0.0011], ["Si", 0.6679, 0.337, 0.0004], ["Si", 0.8338, 0.6661, 0.9993], ["Si", 0.8334, 0.1664, 0.9993], ["C", 0.1678, 0.6707, 0.0138], ["C", 0.3373, 0.0049, 0.0137], ["C", 0.1659, 0.1642, 0.0131], ["C", 0.3284, 0.4979, 0.013], ["C", 0.5009, 0.8337, 0.0144], ["C", 0.5017, 0.3373, 0.0141], ["C", 0.666, 0.6661, 0.013], ["C", 0.8332, 0.0003, 0.0136], ["C", 0.6671, 0.1679, 0.0132], ["C", 0.8369, 0.5017, 0.0134], ["C", 0.9996, 0.8315, 0.0139], ["C", 0.9983, 0.3339, 0.0135], ["Si", 0.1663, 0.6671, 0.0555], ["Si", 0.3341, 0.0012, 0.0554], ["Si", 0.1665, 0.166, 0.055], ["Si", 0.332, 0.4989, 0.0552], ["Si", 0.5002, 0.8334, 0.0559], ["Si", 0.5002, 0.334, 0.0554], ["Si", 0.6666, 0.6663, 0.0551], ["Si", 0.8334, 0.0001, 0.0553], ["Si", 0.6667, 0.1669, 0.0553], ["Si", 0.8343, 0.5005, 0.0552], ["Si", 0.9998, 0.8327, 0.0553], ["Si", 0.9995, 0.3333, 0.0552], ["C", 0.1667, 0.5, 0.0693], ["C", 0.3333, 0.8333, 0.0693], ["C", 0.1667, 1.0, 0.0693], ["C", 0.3333, 0.3333, 0.0693], ["C", 0.5, 0.6667, 0.0693], ["C", 0.5, 0.1667, 0.0693], ["C", 0.6667, 0.5, 0.0693], ["C", 0.8333, 0.8333, 0.0693], ["C", 0.6667, 1.0, 0.0693], ["C", 0.8333, 0.3333, 0.0693], ["C", 0.0, 0.6667, 0.0693], ["C", 0.0, 0.1667, 0.0693], ["Si", 0.1667, 0.5, 0.1111], ["Si", 0.3333, 0.8333, 0.1111], ["Si", 0.1667, 1.0, 0.1111], ["Si", 0.3333, 0.3333, 0.1111], ["Si", 0.5, 0.6667, 0.1111], ["Si", 0.5, 0.1667, 0.1111], ["Si", 0.6667, 0.5, 0.1111], ["Si", 0.8333, 0.8333, 0.1111], ["Si", 0.6667, 1.0, 0.1111], ["Si", 0.8333, 0.3333, 0.1111], ["Si", 0.0, 0.6667, 0.1111], ["Si", 0.0, 0.1667, 0.1111], ["C", 0.1667, 0.6667, 0.1251], ["C", 0.3333, 0.0, 0.1251], ["C", 0.1667, 0.1667, 0.1251], ["C", 0.3333, 0.5, 0.1251], ["C", 0.5, 0.8333, 0.1251], ["C", 0.5, 0.3333, 0.1251], ["C", 0.6667, 0.6667, 0.1251], ["C", 0.8333, 0.0, 0.1251], ["C", 0.6667, 0.1667, 0.1251], ["C", 0.8333, 0.5, 0.1251], ["C", 0.0, 0.8333, 0.1251], ["C", 0.0, 0.3333, 0.1251], ["Si", 0.1667, 0.6667, 0.1667], ["Si", 0.3333, 0.0, 0.1667], ["Si", 0.1667, 0.1667, 0.1667], ["Si", 0.3333, 0.5, 0.1667], ["Si", 0.5, 0.8333, 0.1667], ["Si", 0.5, 0.3333, 0.1667], ["Si", 0.6667, 0.6667, 0.1667], ["Si", 0.8333, 0.0, 0.1667], ["Si", 0.6667, 0.1667, 0.1667], ["Si", 0.8333, 0.5, 0.1667], ["Si", 0.0, 0.8333, 0.1667], ["Si", 0.0, 0.3333, 0.1667], ["C", 1.0, 0.5, 0.1805], ["C", 0.1667, 0.8333, 0.1805], ["C", 0.0, 0.0, 0.1805], ["C", 0.1667, 0.3333, 0.1805], ["C", 0.3333, 0.6667, 0.1805], ["C", 0.3333, 0.1667, 0.1805], ["C", 0.5, 0.5, 0.1805], ["C", 0.6667, 0.8333, 0.1805], ["C", 0.5, 1.0, 0.1805], ["C", 0.6667, 0.3333, 0.1805], ["C", 0.8333, 0.6667, 0.1805], ["C", 0.8333, 0.1667, 0.1805], ["Si", 1.0, 0.5, 0.2223], ["Si", 0.1667, 0.8333, 0.2223], ["Si", 0.0, 0.0, 0.2223], ["Si", 0.1667, 0.3333, 0.2223], ["Si", 0.3333, 0.6667, 0.2223], ["Si", 0.3333, 0.1667, 0.2223], ["Si", 0.5, 0.5, 0.2223], ["Si", 0.6667, 0.8333, 0.2223], ["Si", 0.5, 1.0, 0.2223], ["Si", 0.6667, 0.3333, 0.2223], ["Si", 0.8333, 0.6667, 0.2223], ["Si", 0.8333, 0.1667, 0.2223], ["C", 0.1667, 0.6667, 0.2362], ["C", 0.3333, 0.0, 0.2362], ["C", 0.1667, 0.1667, 0.2362], ["C", 0.3333, 0.5, 0.2362], ["C", 0.5, 0.8333, 0.2362], ["C", 0.5, 0.3333, 0.2362], ["C", 0.6667, 0.6667, 0.2362], ["C", 0.8333, 0.0, 0.2362], ["C", 0.6667, 0.1667, 0.2362], ["C", 0.8333, 0.5, 0.2362], ["C", 0.0, 0.8333, 0.2362], ["C", 0.0, 0.3333, 0.2362], ["H", 0.1667, 0.6667, 0.2598], ["H", 0.3333, 0.0, 0.2598], ["H", 0.1667, 0.1667, 0.2598], ["H", 0.3333, 0.5, 0.2598], ["H", 0.5, 0.8333, 0.2598], ["H", 0.5, 0.3333, 0.2598], ["H", 0.6667, 0.6667, 0.2598], ["H", 0.8333, 0.0, 0.2598], ["H", 0.6667, 0.1667, 0.2598], ["H", 0.8333, 0.5, 0.2598], ["H", 0.0, 0.8333, 0.2598], ["H", 0.0, 0.3333, 0.2598], ["Y", 0.8461, 0.5669, 0.7665], ["Y", 0.323, 0.8421, 0.6722], ["O", 0.1783, 0.5145, 0.762], ["Y", 0.4786, 0.8963, 0.8044], ["O", 0.4941, 0.8317, 0.9105], ["Y", 0.9917, 0.333, 0.7442], ["O", 0.0549, 0.8143, 0.8583], ["O", 0.182, 0.8633, 0.9644], ["O", 0.6528, 0.8309, 0.9634], ["Y", 0.8373, 0.4157, 0.6726], ["O", 0.159, 0.7283, 0.9149], ["O", 0.9802, 0.4387, 0.9084], ["Y", 0.0055, 0.8134, 0.9326], ["O", 0.7754, 0.5844, 0.8928], ["O", 0.5296, 0.7427, 0.7777], ["O", 0.8366, 0.6473, 0.6424], ["O", 0.3549, 0.3742, 0.7839], ["O", 0.4462, 0.2027, 0.7486], ["O", 0.1779, 0.0563, 0.9191], ["O", 0.7924, 0.1302, 0.8996], ["O", 0.3536, 0.0031, 0.8815], ["Y", 0.5262, 0.6571, 0.6708], ["O", 0.5001, 0.0155, 0.6422], ["O", 0.3373, 0.6871, 0.9647], ["Y", 0.4261, 0.6237, 0.8789], ["O", 0.8303, 0.1609, 0.9631], ["O", 0.019, 0.511, 0.9627], ["O", 0.0193, 0.4973, 0.642], ["O", 0.5031, 0.9868, 0.9632], ["O", 0.5118, 0.845, 0.6962], ["Y", 0.5868, 0.0668, 0.8728], ["Y", 0.3629, 0.0412, 0.9311], ["Y", 0.9929, 0.3263, 0.8699], ["O", 0.5939, 0.6129, 0.8484], ["Y", 0.8299, 0.7751, 0.8625], ["O", 0.3549, 0.1913, 0.9633], ["Y", 0.2851, 0.3252, 0.9298], ["O", 0.1693, 0.3123, 0.6399], ["O", 0.9939, 0.1186, 0.7622], ["Ge", 0.0089, 0.0856, 0.7236], ["O", 0.9881, 0.9966, 0.8335], ["Ge", 0.691, 0.5694, 0.712], ["O", 0.208, 0.7373, 0.7109], ["Ge", 0.132, 0.5634, 0.9299], ["O", 0.3331, 0.6576, 0.6433], ["O", 0.1965, 0.0375, 0.7846], ["Y", 0.1597, 0.0622, 0.8711], ["O", 0.1522, 0.2561, 0.714], ["Y", 0.9728, 0.825, 0.6714], ["O", 0.241, 0.7864, 0.8161], ["Y", 0.0561, 0.8347, 0.8071], ["O", 0.9369, 0.5371, 0.8074], ["Y", 0.1406, 0.5499, 0.8082], ["O", 0.3602, 0.5377, 0.7058], ["O", 0.8323, 0.1854, 0.6412], ["O", 0.4132, 0.9217, 0.7569], ["O", 0.2655, 0.5254, 0.9175], ["Y", 0.7048, 0.0278, 0.674], ["Y", 0.2363, 0.7788, 0.8666], ["Y", 0.1188, 0.1859, 0.8061], ["Y", 0.2223, 0.9329, 0.7394], ["O", 0.7969, 0.334, 0.7593], ["O", 0.6578, 0.3301, 0.6396], ["Ge", 0.4987, 0.8252, 0.9482], ["Y", 0.4184, 0.2029, 0.8], ["O", 0.4882, 0.4844, 0.6406], ["O", 0.7644, 0.2987, 0.858], ["O", 0.0499, 0.751, 0.7628], ["O", 0.8952, 0.8946, 0.9015], ["O", 0.6998, 0.0536, 0.7811], ["Y", 0.9369, 0.0826, 0.9276], ["O", 0.1014, 0.2266, 0.8933], ["O", 0.6529, 0.1963, 0.6938], ["O", 0.8502, 0.5631, 0.7104], ["O", 0.2104, 0.5503, 0.856], ["O", 0.4722, 0.4488, 0.8996], ["O", 0.6747, 0.3471, 0.9643], ["O", 0.1536, 0.8315, 0.6417], ["Y", 0.3798, 0.3656, 0.7364], ["O", 0.6276, 0.5523, 0.7487], ["Y", 0.4802, 0.2133, 0.6715], ["O", 0.3171, 0.0272, 0.6926], ["Y", 0.6132, 0.4057, 0.866], ["O", 0.0011, 0.3073, 0.8183], ["O", 0.9781, 0.9707, 0.9641], ["Y", 0.773, 0.2864, 0.8105], ["O", 0.8296, 0.6603, 0.9627], ["O", 0.299, 0.2191, 0.8381], ["O", 0.9778, 0.375, 0.6995], ["O", 0.8295, 0.048, 0.7166], ["Y", 0.6452, 0.4971, 0.9341], ["Y", 0.7603, 0.9015, 0.7666], ["O", 0.0285, 0.9391, 0.7161], ["Y", 0.3583, 0.7038, 0.7366], ["O", 0.1377, 0.3062, 0.9634], ["Y", 0.7831, 0.284, 0.9307], ["O", 0.9904, 0.986, 0.6422], ["O", 0.8061, 0.746, 0.7933], ["O", 0.4832, 0.4943, 0.9632], ["O", 0.4847, 0.8389, 0.8522], ["O", 0.6302, 0.4056, 0.8111], ["O", 0.6648, 0.8458, 0.6417], ["Y", 0.602, 0.1317, 0.7412], ["O", 0.5397, 0.1091, 0.8227], ["Y", 0.1671, 0.439, 0.6742], ["Y", 0.5665, 0.5721, 0.8004], ["O", 0.5798, 0.2454, 0.9076], ["O", 0.5421, 0.4158, 0.6965], ["O", 0.7321, 0.7328, 0.6955]]}, "definitions": "The barrier for holes is the channel's valence edge less the insulator's, and that for electrons is the insulator's conduction edge less the channel's. By our own rule, the glass's valence edge passes over one filled level for every 20 anions, which in oxides usually puts it 0.2 to 0.7 eV under the highest, and with nitrogen can put it further. Its conduction edge passes over up to as many empty levels that are spread over fewer than ten atoms.", "run_times": ["r²SCAN and HSE06 on the channel's crystal (8 atoms): 8 s on 16 vCPUs (Intel Xeon).", "melt, quench and vibrations of the glass with PET-MAD, 6 runs (102 atoms): 1,871 to 2,414 s each on 4 vCPUs (AMD EPYC).", "r²SCAN relaxation of the glass in the DFT code, 6 runs (102 atoms): 98 to 624 s each on 16 vCPUs (AMD EPYC, Intel Xeon).", "levels of the glass in the DFT code, once with HSE06 and twice with dielectric-dependent PBE0, 6 runs (102 atoms): 243 to 531 s each on 16 vCPUs (AMD EPYC, Intel Xeon).", "melt and quench of the insulator on the channel with PET-MAD, 10 runs (277 atoms): 1,085 to 1,620 s each on 16 vCPUs (AMD EPYC, Intel Xeon).", "r²SCAN relaxation of the stack in the DFT code, 10 runs (373 atoms): 204 to 684 s each on 16 vCPUs (AMD EPYC, Intel Xeon)."]}